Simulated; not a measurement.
{"material": "amorphous Nb₇₈Si₁₅Ti₇ oxide", "nominal_atomic_percent": {"Nb": 23.01, "O": 70.5, "Si": 4.42, "Ti": 2.06}, "how_its_cells_were_made": "The learned potential PET-MAD-S 1.6 cooled 6 melts of about 100 atoms (starting temperature 3400 to 3600 K) at 74 to 79 K/ps, with its pressure corrected to DFT's, to 45% of their starting temperature, and then to 300 K in a few ps. VASP, in r²SCAN+rVV10 without spin, then relaxed each glass's atoms and volume at 0 K. Springs kept the hot anions from pairing. So fast a quench leaves more disorder than a real glass has, and the composition may really crystallise or unmix.", "cell": "Number 1 of 6. One cell's values scatter about the glass's.", "atoms_in_the_cell": {"Nb": 24, "O": 72, "Si": 4, "Ti": 2}, "structure": {"method": "A learned potential's quench, last relaxed in r²SCAN+rVV10 by our DFT code.", "cubic_cell_side_angstrom": 11.5, "positions_angstrom": {"Nb": [[0.74, 11.14, 5.16], [7.95, 8.45, 2.76], [9.05, 6.92, 5.65], [0.76, 7.48, 4.16], [10.76, 7.32, 0.81], [4.16, 3.83, 4.55], [0.98, 4.32, 0.11], [10.92, 0.95, 0.82], [4.51, 11.03, 6.75], [6.96, 2.57, 2.31], [10.06, 9.47, 7.23], [2.98, 3.23, 9.12], [0.08, 10.16, 10.4], [7.14, 10.65, 8.65], [5.8, 10.82, 0.66], [4.29, 4.49, 0.85], [2.73, 1.11, 0.19], [3.49, 0.32, 3.73], [9.24, 3.82, 7.49], [9.6, 1.97, 4.24], [4.9, 6.66, 9.43], [5.8, 2.35, 7.51], [1.0, 3.18, 5.88], [8.54, 7.05, 9.25]], "O": [[6.46, 1.09, 1.19], [7.72, 0.91, 3.64], [8.63, 3.16, 2.93], [2.55, 7.16, 4.67], [11.22, 2.95, 4.4], [1.61, 0.02, 3.45], [10.41, 10.67, 0.43], [4.05, 11.31, 11.21], [2.35, 3.4, 7.44], [10.59, 9.23, 9.17], [7.26, 7.29, 6.31], [5.09, 3.46, 6.15], [10.38, 1.17, 2.47], [0.57, 9.26, 4.29], [9.58, 8.42, 1.83], [5.27, 11.46, 4.94], [7.39, 3.31, 7.76], [11.07, 6.62, 5.24], [2.33, 4.26, 4.95], [8.75, 10.71, 7.38], [3.43, 2.0, 4.45], [10.99, 5.42, 0.38], [4.73, 5.66, 4.6], [10.93, 0.38, 9.71], [1.83, 10.18, 9.8], [4.84, 6.36, 0.32], [4.9, 10.94, 2.64], [2.34, 5.3, 0.79], [11.19, 3.92, 6.93], [0.25, 10.16, 6.79], [7.2, 10.1, 1.93], [5.02, 9.01, 0.72], [9.65, 8.81, 5.53], [3.32, 9.75, 7.65], [7.39, 9.47, 4.29], [2.92, 10.85, 5.39], [8.2, 0.58, 9.42], [6.51, 0.61, 7.24], [1.37, 4.22, 9.84], [6.69, 7.38, 1.88], [0.33, 6.99, 2.41], [4.2, 7.43, 2.69], [6.73, 10.53, 10.66], [4.02, 1.2, 7.18], [1.11, 1.34, 6.07], [3.91, 5.13, 9.57], [8.96, 5.12, 6.06], [9.58, 1.86, 11.3], [9.85, 2.55, 8.76], [4.95, 8.18, 5.16], [10.53, 0.28, 4.81], [6.08, 3.85, 1.11], [3.47, 3.08, 11.39], [4.92, 2.8, 9.06], [6.08, 9.59, 6.97], [4.0, 8.22, 9.9], [7.72, 8.85, 8.94], [6.75, 6.46, 9.72], [1.22, 0.02, 0.42], [9.04, 5.28, 8.76], [8.5, 6.96, 3.85], [9.36, 7.26, 10.87], [3.87, 4.22, 2.56], [5.14, 10.9, 8.84], [2.4, 1.59, 9.72], [5.04, 7.13, 7.61], [0.84, 2.49, 0.65], [0.39, 8.4, 11.44], [5.78, 2.91, 3.63], [9.6, 7.49, 7.62], [9.04, 2.47, 5.9], [3.31, 1.3, 1.9]], "Si": [[5.87, 8.05, 6.51], [4.12, 7.11, 4.28], [5.14, 7.58, 1.39], [9.59, 1.32, 9.74]], "Ti": [[3.6, 9.94, 9.4], [6.59, 10.99, 3.68]]}}, "density": {"method": "The volume that VASP's r²SCAN+rVV10 gave after the learned potential's quench.", "known_error": "It was 4% from the measured density (root mean square) in 45 oxide glasses and dense films.", "g_per_cm3": 3.92}, "thermal_conductivity": {"method": "Calculated by the harmonic theory of Allen and Feldman, in r²SCAN+rVV10 without spin, by our plane-wave PAW DFT code. That relaxed the cell's atoms again at its volume, to 0.003 eV/Å, and found its force constants by perturbation theory, at 500 eV and Γ. They were interpolated to 4×4×4 wavevectors, with the long-ranged forces of the Born charges. A mode's diffusivity sums its couplings to the others by the heat flux, and we gave that sum's delta function a Gaussian's standard deviation of 1.1 meV, which is four spacings of the lower half of the modes. The modes have Bose–Einstein statistics, and the structure is frozen at every temperature. Anharmonicity, the long free paths of sound waves, any electrons' heat and a film's interfaces are left out.", "known_error": "It usually reads low, and it failed its check on films. For about 55 bulk oxide glasses at room temperature, it gave a median 0.8 of the measured value, and 0.65 to 1.1 for eight in ten. About a quarter of those were measured as diffusivities, which we multiplied by our own heat capacities. For 19 oxide and nitride films the median was 0.8 too, but that range was 0.5 to 1.6, and it predicted the changes between one laboratory's films no better than assuming none. In–Zn and In–Ga–Zn oxides read 0.45 to 0.75, and no oxide of Hf or Zr could be checked. Other temperatures are nearly unchecked, and the cold values can be much lower still, as Si₃N₄'s was at 100 K.", "at_300_k_w_per_m_k": 0.752, "along_x_y_and_z_at_300_k_w_per_m_k": [0.736, 0.71, 0.808], "by_temperature_w_per_m_k": {"100 K": 0.402, "150 K": 0.539, "200 K": 0.633, "250 K": 0.701, "300 K": 0.752, "400 K": 0.819, "500 K": 0.859, "600 K": 0.883}}, "dielectric_response": {"method": "Perturbation theory in r²SCAN+rVV10 by our DFT code, on a shifted 2×2×2 mesh, with the ions' part from the harmonic modes at Γ. One soft mode can dominate that part in a cell.", "known_error": "These weren't themselves checked against measurements. In 356 oxide cells both constants were a median 2% above those of a method in VASP, whose static constant erred by about 25% against measured oxides. That one was 1.6 to 1.8 times too high for five of nine films with much La or Zr, and only 0.4 to 0.6 of the four highest measured constants, those of Nb₂O₅, SrTa₂O₆, LaLuO₃ and a bismuth borate.", "electronic_dielectric_constant": 4.16, "static_dielectric_constant": 23.5, "mean_born_charges_e": {"Nb": 6.26, "O": -2.44, "Si": 4.03, "Ti": 4.68}}, "run_times": ["r²SCAN+rVV10 relaxation, perturbation theory with a field and Allen–Feldman sums in our DFT code (102 atoms): 640 s on 16 vCPUs (AMD EPYC)."]}